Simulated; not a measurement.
{"material": "amorphous SiO₂/largely crystalline HfO₂ with an oxide layer of 75% B and 25% Hg", "family": "dipole layers between amorphous silica and largely crystalline hafnia", "design": {"dopant": "Hg", "codopant": "B", "share": 75}, "added_cations_1e14_per_cm2": {"B": 5.44, "Hg": 1.81}, "method": "Learned potentials made this structure. NEP89 quenched the two films, and PET-MAD relaxed them, and then, with every mass set to 25 u, melted the middle of the stack at 5000 K, held it at 3200 K for 4.5 ps, cooled it to 1400 K in 9 ps and then to 100 K, and relaxed it. r²SCAN at 500 eV (PAW, Γ point, dipole correction) then relaxed it for up to 12 steps, towards 0.12 eV/Å. Atoms tagged 0 stayed where the potentials put them, and those tagged 2 moved as one body. The undoped stacks' and crystalline oxides' values were calculated beforehand in the DFT code, with the same PAW files. A threshold shift is the vacuum step of a blank, which is the same stack with a layer of HfO₂, less this stack's.", "check_against_measurements": "This method missed its check: for six elements, differences between mean shifts were 0.32 V off, where 0.25 was allowed and predicting no change gives 0.44. That supports a large change's direction, and not its size. The other quantities are unchecked. No measured shift was compared for B. No measured shift was compared for Hg.", "limits": "There is no silicon channel, gate metal or fixed charge, and the layer was put at the interface by hand. The potentials have no explicit long-range electrostatics. PET-MAD's energies favour large dipoles more than r²SCAN's do, so it probably exaggerates differences between layers. The slab's free faces can set its gap. The melt's height is fixed by an assumed volume for each oxide, which the added thickness mostly repeats.", "note": "This is one small glass. Its step scatters from glass to glass by 0.6 to 1.2 V, depending on the layer, so only the mean of many is a prediction. A state's shares are as the DFT code divides it among the atoms, and another division would give other shares.", "zero_of_the_shifts": "The blank only adds HfO₂ to HfO₂, which should shift nothing, yet its vacuum step lies 0.26 ± 0.05 V from that of the stack with no layer, for an unknown cause. So the zero of these shifts is unsure by about that much, and those from the blank were mostly more negative than the measured ones.", "threshold_shift_of_all_cells_V": {"mean": -0.563, "standard_error": 0.1, "cells": 96, "mean_from_the_stack_with_no_layer": -0.303}, "r2SCAN": {"vacuum_step_hafnia_less_silica_eV": 0.612, "slab_gap_eV": 0.316, "highest_filled_state_shares": {"Si": 0.0, "O": 0.93, "Hf": 0.05, "B": 0.0, "Hg": 0.01}, "lowest_empty_state_shares": {"Si": 0.01, "O": 0.45, "Hf": 0.02, "B": 0.01, "Hg": 0.5}, "threshold_shift_V": -2.453, "largest_force_left_eV_per_angstrom": 1.282, "dopants": {"B": {"effective_coordination_number": 2.97, "oxygen_bond_angstrom": 1.377, "share_of_its_oxygens_on_Si": 0.0, "share_of_its_oxygens_on_Hf": 0.81}, "Hg": {"effective_coordination_number": 2.87, "oxygen_bond_angstrom": 2.203, "share_of_its_oxygens_on_Si": 0.5, "share_of_its_oxygens_on_Hf": 0.5}}, "Si_O_Si_bridges": 46, "oxygens_on_one_Si": 4, "O_O_bonds": 0}, "structure_from_the_learned_potentials": {"cell_angstrom": [10.5, 10.5, 29.0], "elements": "Si O O O O Si Si O O O Si O Si O O Si Si O Si Si O O O O O O O Si O O Si O O O O O O O Si O Si Si O O Si O Si O O O O Si O O O O Si O O O Si O O Si O O Si O O Si Si Si O O O O Hf O O Hf Hf O O O O O Hf O O O O O Hf O O O Hf O O O O O O Hf O O Hf Hf Hf O O O O O Hf O O Hf Hf Hf O O Hf O O Hf O O O O Hf Hf O O Hf O Hf O Hf Hf O Hf Hf O B Hg O B O B B O O O O B B O Hg O O O O", "tags": "1111101001001000110101010100110100111100100110101001001000011110010110111121112112111211121211222122111121221212211111122222212121221122221222221111111111111111111", "positions_angstrom": [[7.872, 1.3, 14.229], [6.709, 7.764, 12.08], [1.941, 8.342, 11.253], [8.215, 9.846, 12.227], [8.368, 4.524, 13.178], [1.683, 9.349, 5.957], [9.194, 6.823, 9.659], [3.358, 4.165, 8.553], [4.925, 0.256, 5.715], [8.652, 8.138, 10.409], [9.61, 0.079, 6.142], [5.833, 0.377, 8.182], [3.243, 1.917, 11.42], [0.012, 7.313, 8.834], [5.95, 8.423, 5.386], [5.747, 9.278, 8.452], [8.127, 2.1, 10.064], [2.441, 3.228, 11.841], [7.364, 8.308, 6.23], [5.928, 1.149, 11.93], [2.105, 6.207, 7.801], [0.118, 4.029, 12.139], [8.967, 1.576, 5.964], [9.292, 1.316, 13.389], [4.511, 8.769, 7.506], [5.478, 8.803, 9.95], [7.072, 8.589, 7.813], [4.584, 9.181, 5.912], [9.34, 1.189, 10.663], [2.636, 0.474, 11.827], [1.116, 0.447, 8.262], [4.665, 2.119, 12.088], [8.209, 4.13, 6.654], [3.106, 8.949, 5.234], [9.111, 7.434, 13.083], [2.217, 5.879, 12.262], [6.731, 1.418, 10.544], [5.423, 10.132, 12.117], [8.014, 2.541, 6.886], [8.266, 6.064, 8.554], [8.251, 8.23, 12.002], [0.682, 6.831, 7.429], [0.907, 7.991, 6.351], [0.279, 10.055, 12.135], [5.456, 8.622, 11.573], [1.533, 2.036, 8.247], [9.425, 0.402, 12.072], [8.243, 2.182, 8.458], [1.448, 4.906, 10.025], [2.145, 10.183, 7.269], [6.48, 2.259, 6.478], [1.588, 9.908, 11.221], [10.131, 0.107, 7.699], [10.202, 5.732, 6.773], [6.762, 1.657, 13.169], [7.892, 6.78, 6.06], [8.597, 5.654, 7.004], [3.987, 2.076, 7.287], [8.492, 9.428, 5.822], [9.38, 5.82, 10.89], [1.536, 4.535, 11.609], [3.51, 6.504, 10.049], [8.291, 3.551, 10.72], [5.31, 1.259, 6.919], [0.48, 10.253, 5.263], [3.521, 1.854, 9.833], [3.064, 2.584, 8.486], [1.262, 10.321, 9.714], [4.23, 7.762, 12.174], [2.675, 5.5, 9.12], [2.95, 7.102, 11.479], [9.096, 4.494, 11.772], [4.556, 4.556, 17.232], [3.485, 2.566, 16.4], [2.001, 9.42, 21.952], [0.317, 5.363, 15.038], [5.702, 1.02, 19.262], [1.982, 1.09, 15.403], [9.0, 9.42, 21.95], [8.642, 1.369, 16.92], [1.829, 7.2, 19.67], [3.752, 9.094, 23.765], [7.786, 5.547, 15.83], [8.903, 1.94, 18.848], [0.327, 0.074, 20.076], [1.997, 1.447, 21.75], [8.899, 6.406, 19.59], [0.404, 5.536, 19.931], [3.783, 5.25, 20.151], [5.5, 4.168, 21.951], [7.302, 0.156, 20.194], [9.001, 4.172, 21.954], [5.5, 7.866, 19.834], [7.968, 2.538, 15.259], [3.75, 1.401, 23.705], [0.249, 6.653, 23.715], [3.752, 0.033, 22.234], [7.712, 8.074, 19.752], [7.251, 6.652, 23.71], [2.002, 4.172, 21.949], [2.543, 7.327, 17.87], [8.848, 4.228, 19.211], [3.856, 0.439, 20.132], [5.36, 4.652, 19.198], [0.253, 3.842, 23.764], [5.612, 9.464, 18.587], [5.5, 7.947, 23.341], [0.25, 0.035, 22.235], [6.497, 9.458, 16.705], [7.249, 3.842, 23.766], [1.459, 2.822, 19.185], [0.25, 9.095, 23.764], [8.998, 1.448, 21.754], [9.746, 3.286, 16.744], [9.088, 4.354, 15.077], [2.544, 0.721, 17.651], [4.458, 2.725, 18.624], [0.24, 4.024, 18.337], [3.97, 6.794, 16.69], [9.0, 7.948, 23.341], [9.002, 6.699, 21.756], [3.752, 6.652, 23.713], [5.5, 2.696, 23.34], [5.498, 1.447, 21.754], [0.25, 1.402, 23.707], [2.023, 1.029, 19.533], [7.249, 9.093, 23.765], [6.508, 1.034, 17.394], [5.498, 6.695, 21.757], [2.604, 6.08, 15.388], [9.001, 2.696, 23.34], [2.0, 7.949, 23.344], [8.527, 9.921, 17.694], [6.995, 5.6, 20.138], [0.251, 5.287, 22.241], [5.502, 9.418, 21.948], [3.751, 5.285, 22.239], [7.251, 1.4, 23.711], [9.01, 9.654, 19.53], [7.251, 5.284, 22.239], [1.999, 6.699, 21.76], [2.001, 2.696, 23.336], [7.252, 0.034, 22.237], [3.75, 3.842, 23.764], [0.941, 0.176, 15.597], [10.327, 8.315, 14.394], [1.403, 5.001, 17.111], [2.685, 1.438, 16.506], [7.574, 0.045, 15.188], [8.1, 6.633, 16.612], [8.168, 3.035, 19.254], [1.222, 9.383, 15.28], [3.578, 8.109, 20.169], [4.873, 8.433, 16.076], [10.425, 8.026, 19.583], [4.131, 3.248, 17.376], [1.454, 5.487, 15.821], [5.35, 6.6, 18.325], [5.224, 4.826, 13.938], [10.266, 0.634, 16.074], [6.815, 2.955, 19.487], [9.012, 6.429, 17.622], [7.538, 7.821, 16.368]]}, "structure_after_r2SCAN": {"cell_angstrom": [10.5, 10.5, 29.0], "elements": "Si O O O O Si Si O O O Si O Si O O Si Si O Si Si O O O O O O O Si O O Si O O O O O O O Si O Si Si O O Si O Si O O O O Si O O O O Si O O O Si O O Si O O Si O O Si Si Si O O O O Hf O O Hf Hf O O O O O Hf O O O O O Hf O O O Hf O O O O O O Hf O O Hf Hf Hf O O O O O Hf O O Hf Hf Hf O O Hf O O Hf O O O O Hf Hf O O Hf O Hf O Hf Hf O Hf Hf O B Hg O B O B B O O O O B B O Hg O O O O", "tags": "1111101001001000110101010100110100111100100110101001001000011110010110111121112112111211121211222122111121221212211111122222212121221122221222221111111111111111111", "positions_angstrom": [[8.297, 1.683, 14.332], [6.93, 7.969, 12.225], [2.11, 8.392, 11.312], [8.404, 10.092, 12.151], [8.512, 4.946, 13.303], [1.683, 9.349, 5.957], [9.182, 6.885, 9.639], [3.358, 4.165, 8.553], [4.925, 0.256, 5.715], [8.701, 8.245, 10.387], [9.61, 0.079, 6.142], [5.833, 0.377, 8.182], [3.423, 1.976, 11.462], [0.012, 7.313, 8.834], [5.95, 8.423, 5.386], [5.747, 9.278, 8.452], [8.281, 2.212, 10.085], [2.485, 3.204, 11.92], [7.364, 8.308, 6.23], [6.149, 1.3, 12.138], [2.105, 6.207, 7.801], [0.237, 4.302, 12.383], [8.967, 1.576, 5.964], [9.556, 1.594, 13.271], [4.511, 8.769, 7.506], [5.595, 8.88, 10.004], [7.072, 8.589, 7.813], [4.584, 9.181, 5.912], [9.581, 1.337, 10.559], [2.865, 0.487, 11.81], [1.116, 0.447, 8.262], [4.836, 2.225, 12.161], [8.209, 4.13, 6.654], [3.106, 8.949, 5.234], [9.376, 7.87, 13.19], [2.49, 5.908, 12.3], [6.95, 1.548, 10.736], [5.647, 10.254, 12.234], [8.014, 2.541, 6.886], [8.266, 6.064, 8.554], [8.478, 8.478, 11.996], [0.682, 6.831, 7.429], [0.907, 7.991, 6.351], [0.46, 10.201, 12.109], [5.632, 8.772, 11.623], [1.533, 2.036, 8.247], [9.646, 0.611, 11.996], [8.243, 2.182, 8.458], [1.506, 4.928, 10.127], [2.145, 10.183, 7.269], [6.48, 2.259, 6.478], [1.776, 9.963, 11.206], [10.131, 0.107, 7.699], [10.202, 5.732, 6.773], [6.964, 1.797, 13.434], [7.892, 6.78, 6.06], [8.597, 5.654, 7.004], [3.987, 2.076, 7.287], [8.492, 9.428, 5.822], [9.424, 5.973, 10.939], [1.7, 4.596, 11.716], [3.561, 6.528, 10.006], [8.5, 3.627, 10.854], [5.31, 1.259, 6.919], [0.48, 10.253, 5.263], [3.598, 1.951, 9.863], [3.064, 2.584, 8.486], [1.377, 10.311, 9.703], [4.441, 7.808, 12.144], [2.675, 5.5, 9.12], [3.136, 7.15, 11.465], [9.211, 4.684, 11.867], [5.18, 5.249, 17.448], [4.083, 3.22, 16.673], [2.778, 10.308, 22.273], [1.192, 5.65, 14.942], [6.43, 1.738, 19.538], [2.748, 1.529, 15.676], [9.776, 10.308, 22.272], [9.298, 2.048, 17.103], [2.543, 8.088, 20.026], [4.528, 9.982, 24.086], [8.871, 6.228, 15.87], [9.596, 2.684, 18.999], [1.096, 0.96, 20.381], [2.773, 2.335, 22.072], [9.651, 7.222, 19.94], [1.179, 6.388, 20.149], [4.611, 6.059, 20.458], [6.277, 5.056, 22.272], [8.047, 0.974, 20.473], [9.778, 5.06, 22.275], [6.309, 8.499, 20.135], [8.677, 2.991, 15.239], [4.526, 2.289, 24.026], [1.026, 7.541, 24.036], [4.528, 0.921, 22.555], [8.492, 8.885, 19.986], [8.027, 7.54, 24.031], [2.778, 5.06, 22.27], [3.184, 7.933, 18.166], [9.601, 4.95, 19.584], [4.611, 1.28, 20.418], [6.103, 5.373, 19.495], [1.03, 4.73, 24.085], [6.376, 10.167, 18.896], [6.277, 8.835, 23.662], [1.026, 0.923, 22.556], [7.32, 10.033, 17.078], [8.026, 4.73, 24.087], [2.101, 3.716, 19.373], [1.026, 9.983, 24.085], [9.775, 2.336, 22.075], [10.312, 4.023, 16.886], [9.948, 4.735, 15.072], [3.11, 1.461, 18.006], [5.15, 3.454, 18.865], [0.894, 4.906, 18.532], [4.596, 7.306, 17.036], [9.776, 8.836, 23.662], [9.778, 7.587, 22.078], [4.528, 7.54, 24.034], [6.276, 3.584, 23.661], [6.274, 2.335, 22.075], [1.026, 2.29, 24.028], [2.763, 1.965, 19.905], [8.025, 9.981, 24.086], [7.232, 1.693, 17.605], [6.275, 7.583, 22.078], [3.411, 6.641, 15.482], [9.777, 3.584, 23.661], [2.776, 8.837, 23.665], [9.288, 10.645, 17.958], [7.715, 6.467, 20.399], [1.027, 6.175, 22.562], [6.278, 10.306, 22.27], [4.528, 6.173, 22.56], [8.028, 2.288, 24.032], [9.792, 10.522, 19.844], [8.028, 6.172, 22.56], [2.776, 7.587, 22.081], [2.777, 3.584, 23.658], [8.028, 0.922, 22.558], [4.527, 4.73, 24.085], [1.566, 0.769, 15.696], [10.649, 8.933, 14.39], [2.085, 5.675, 17.136], [3.315, 2.05, 16.811], [8.202, 0.504, 15.42], [9.06, 7.215, 16.89], [8.9, 3.772, 19.506], [1.63, 9.984, 15.195], [4.359, 8.896, 20.357], [5.752, 8.832, 16.377], [11.13, 8.877, 19.879], [4.752, 3.927, 17.624], [2.254, 5.987, 15.812], [6.101, 7.264, 18.578], [7.427, 7.076, 14.551], [10.946, 1.368, 16.176], [7.54, 3.708, 19.711], [9.89, 6.922, 17.917], [8.388, 8.361, 16.728]]}, "run_times": ["melt and quench of 2 cells with the learned potential PET-MAD, 64 runs (163 atoms): 2,008 to 6,392 s each on 4 vCPUs (AMD EPYC, Intel Xeon).", "r²SCAN relaxation, 120 runs (163 atoms): 135 to 1,587 s each on 16 vCPUs (AMD EPYC, Intel Xeon).", "HSE06 single point, 3 runs (163 atoms): 745 to 1,022 s each on 16 vCPUs (Intel Xeon)."]}